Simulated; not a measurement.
{"formula": "FeF2", "space_group": "P4_2/mnm", "property": "relaxed structure and ground state", "method": {"name": "BEEF-vdW", "program": "VASP 6.6.1", "in_general": "The crystal is relaxed with density functional theory in VASP, a plane-wave PAW code, using BEEF-vdW, a nonlocal van der Waals functional that was trained on molecules, solids and surfaces, with spin. DFT starts from a learned potential's guess (PET-MAD or PET-OMat) where that lies near the starting structure, and from the starting structure too where the guess goes far. A few collinear magnetic orders are tried wherever a moment survives, and the relaxation keeps the starting symmetry unless such an order lowers it. All this is at 0 K, for perfectly ordered crystals, without zero-point energy, spin–orbit coupling or a Hubbard U. VASP gives the energies, forces and stresses, and our own optimiser moves the atoms and the cell, with the stress corrected for the finite cutoff."}, "structure": {"cell": {"a": 4.782, "c": 3.393}, "sites": [["Fe", "2a", 0, 0, 0], ["F", "4f", 0.2981, 0.2981, 0]], "relaxed_in": "BEEF-vdW", "starting_structure": "a measured one from the Crystallography Open Database", "before_relaxation": {"space_group": "P4_2/mnm", "cell": {"a": 4.695, "c": 3.31}, "sites": [["Fe", "2a", 0, 0, 0], ["F", "4f", 0.301, 0.301, 0]]}}, "values": {"volume_Å3_per_atom": 12.94, "density_g_per_cm3": 4.02, "formation_energy_eV_per_atom": -2.116, "band_gap_eV": 0.66, "least_direct_gap_eV": 0.66, "magnetic_order": "antiferromagnetic", "net_spin_moment_μB_per_formula_unit": 0.0, "largest_atomic_spin_moment_μB": 3.38}, "measured": ["Measured at an unlisted temperature: a = 4.695 Å and c = 3.310 Å (Baur and Khan, Acta Crystallographica B, 1971; COD 9007536). The relaxed volume is 6.3% larger. In the measured cell, the relaxed fractional coordinates put every atom within 0.02 Å of its measured place."], "notes_on_the_results": {"notes": ["Relaxed FeF₂: space group P4_2/mnm, 6 atoms in the primitive cell, 12.94 Å³ per atom, 4.02 g/cm³", "Neighbours: Fe has 6 F (2 at 2.02 and 4 at 2.18 Å) [FeF₆ octahedron, angles 78 to 102°]. F has 3 Fe (1 at 2.02 and 2 at 2.18 Å). The shortest Fe–Fe distance is 3.39 Å.", "Formation energy: −2.116 eV per atom, from ferromagnetic bcc Fe (space group Im-3m) and F₂ molecules.", "Magnetism: antiferromagnetic, with no net moment. Spins are parallel out to 3.39 Å, and opposed in all of the Fe–Fe pairs at 3.78 Å and in none at 4.78 Å. The spins form alternating (100) layers, 2.4 Å apart. The moments within atomic spheres, whose radii are about 0.4 of each atom's shortest bond and so grow with it, are Fe ±3.38 μB.", "This is the lowest state found from nine collinear starts. On the structure relaxed from parallel spins, rougher runs with fewer k-points give the states these energies in meV per Fe, by the share of Fe–Fe pairs that are opposed: this order (none at 3.41 Å, all at 3.79 Å and none at 4.79 Å), −36; all at 3.41 Å, half at 3.79 Å and all at 4.79 Å, −21; all at 3.41 Å, half at 3.79 Å and half at 4.79 Å, −20; none at 3.41 Å, half at 3.79 Å and half at 4.79 Å, −18.5; parallel, 0. With each relaxed and with the full k-points, this state lies 35 meV per Fe below parallel spins. The list leaves out further states, from −18.1 up.", "Band gap (BEEF-vdW): 0.66 eV, direct, at A."]}, "run_times": {"this_calculation": ["VASP, BEEF-vdW single point, 13 runs: from 19 s (6 atoms, 175 k-points, light settings) to 2.4 min (12 atoms, 64 k-points, spin-polarised, light settings) on 16 vCPUs, summing to 16 min.", "VASP, BEEF-vdW single point (24 atoms, 32 k-points, spin-polarised, light settings): 4.0 min on 32 vCPUs (AMD EPYC).", "The learned potential PET-OMat, finite-difference Hessian to precondition DFT's relaxation, 2 runs (6 atoms): 8 s each on 4 vCPUs (AMD EPYC).", "VASP, BEEF-vdW relaxation, 2 runs (6 atoms, spin-polarised): 2.3 min (175 k-points, 4 steps) and 2.5 min (250 k-points, 3 steps) on 16 vCPUs (Intel Xeon).", "VASP, BEEF-vdW single point with band energies (6 atoms, 250 k-points, bands at 280 k-points, spin-polarised): 4.0 min on 16 vCPUs (AMD EPYC).", "Together these used 8.8 vCPU-hours."]}}